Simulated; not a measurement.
{"formula": "Ba3SiF", "space_group": "C2/m", "property": "magnetic moments under pressure", "method": {"name": "r²SCAN+rVV10, from cells of slightly less and more volume with the shape and atoms relaxed, at 0 K", "program": "dft", "known_error": "In our tests of r²SCAN on three strongly magnetic metals, the net moment's fall with pressure was within 12% of the measured one in two of them, but three times too small in YFe₂, and in 29 crystals whose d ln m/d ln V was 1 or more, another meta-GGA found no magnetic order in half, and typically differed by a factor of two in the rest."}, "notes": ["The remaining notes are on the crystal's structure and ground state.", "r²SCAN+rVV10 can give a metal moments that are too large, or that the real one lacks, and can choose the wrong order."], "caution": "The crystal's structure or ground state is in some doubt; see the notes after the results.", "values": {"log_moment_slope_with_log_volume": 0.19, "hydrostatic_bulk_modulus_GPa": 16.6}, "structure": {"cell": {"a": 14.701, "b": 4.885, "c": 12.144, "beta": 123.17}, "sites": [["Ba", "4i", 0.1116, 0, 0.4275], ["Ba", "4i", 0.3444, 0, 0.1583], ["Ba", "4i", 0.3676, 0, 0.8363], ["Si", "4i", 0.0485, 0, 0.9351], ["F", "4i", 0.325, 0, 0.5921]], "relaxed_in": "r²SCAN+rVV10", "starting_structure": "a calculated one from the Alexandria database"}, "ground_state": {"method": "r²SCAN+rVV10", "program": "dft", "energy_above_hull_meV_per_atom": 96, "magnetic_order": "ferromagnetic", "kind_of_order_is_decided_in_this_method": false}, "notes_on_the_results": {"notes": ["With 2% less and more volume (steps of 0.02 in ln V), and the shape and atoms relaxed, in the same magnetic order, the pressure changes by +0.34 and −0.32 GPa, which is a bulk modulus of 16.6 GPa. Each 1% of volume changes a by 0.58%, b by 0.12% and c by 0.35%, and the angles too.", "The integral of the spin density's size, which is 0.24 μB per atom, changes by −0.35% when squeezed and by +0.40% when stretched, so d ln m/d ln V is 0.19. The net moment changes by −0.002 and +0.003 μB per formula unit.", "The remaining notes are on the crystal's structure and ground state.", "The crystal's strongest bonds, judged by their lengths, formed layers before its relaxation, and now form a three-dimensional network.", "The magnetic order is undecided, since a rougher run with opposed spins, which are slight within the atomic spheres, ended near or below parallel spins and wasn't followed up."]}, "run_times": {"this_property": ["r²SCAN+rVV10 relaxation in a fixed cell, 9 runs (10 atoms, 240 k-points, spin-polarised): from 25 s (3 steps) to 1.8 min (5 steps) on 16 vCPUs, summing to 11 min."]}}